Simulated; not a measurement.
{"formula": "Rb3LaSc2Se6", "space_group": "C2/m", "property": "refractive index and optical absorption", "method": {"name": "r²SCAN+rVV10 by independent particles, moved to HSE06's gap, without excitons, local fields, phonons or spin–orbit coupling", "program": "dft", "known_error": "In our tests on 54 crystals with direct gaps over 1.2 eV, it missed the refractive index measured below the gap by 3% on average, while Abbe numbers were about a quarter too high, and absorption near the edge was often only half the measured."}, "notes": ["r²SCAN+rVV10 misplaces the f levels of La, so the transitions from or to them are unreliable.", "The onsets share the error of HSE06's gap. In our tests on 150 semiconductors to which it gave 1 to 4 eV, HSE06 missed the measured gap by 0.3 eV on average, and was up to about 1 eV too narrow in ionic ones.", "Coordinates of k are in the reciprocal axes of the conventional cell.", "The remaining notes are on the crystal's structure and ground state.", "The gap in r²SCAN+rVV10 is typically 20 to 30% too narrow, by our tests."], "structure": {"cell": {"a": 7.185, "b": 12.447, "c": 8.229, "beta": 107.01}, "sites": [["Rb", "2a", 0, 0, 0], ["Rb", "4g", 0, 0.3392, 0], ["La", "2d", 0, 0.5, 0.5], ["Sc", "4h", 0, 0.1672, 0.5], ["Se", "4i", 0.2066, 0, 0.6912], ["Se", "8j", 0.2434, 0.3213, 0.6935]], "relaxed_in": "r²SCAN+rVV10", "starting_structure": "a calculated one from the Alexandria database"}, "values": {"refractive_index_at_long_wavelengths": 2.33, "electronic_permittivity": 5.44, "refractive_index_at_589_nm": 2.52, "refractive_index_at_589_nm_by_polarisation": {"perpendicular to the ab plane": 2.38, "along b": 2.58, "along a": 2.58}, "birefringence_at_long_wavelengths": 0.136, "birefringence_at_589_nm": 0.201, "abbe_number": 8.5, "onset_of_direct_absorption_at_1_per_μm_eV": 3.19, "onset_above_band_gap_eV": 0.64, "onset_of_direct_absorption_at_10_per_μm_eV": 3.3, "direct_absorption_at_589_nm_per_μm": 0, "efficiency_of_an_ideal_solar_cell_0.5_μm_thick_by_direct_absorption_percent": 2.5}, "ground_state": {"method": "r²SCAN+rVV10", "program": "dft", "energy_above_hull_meV_per_atom": 23, "magnetic_order": "none"}, "notes_on_the_results": {"notes": ["Every transition is moved up by 0.59 eV, which makes the least direct gap 3.04 eV, as in HSE06. The band gap in HSE06 is 2.55 eV, and without phonons nothing is absorbed between the two.", "The transition across r²SCAN+rVV10's least direct gap, at a point near k = (0, 0.89, 0), is weak: its Kane energy 2|p|²/m is 0.06 eV, as a mean over polarisations. The first transition at that point whose mean Kane energy is 1 eV or more lies 1.70 eV higher.", "The polarisations' onsets lie close together: their spread, from where one reaches 1 per μm to where all do, is 0.02 eV.", "Up to 10 eV, the mean ε₂, smoothed by 0.1 eV, has peaks of 8.1 at 3.6 eV, 6.4 at 5.4 eV and 6.4 at 7.2 eV.", "Sunlight (AM1.5G) offers 5.6 mA/cm² above the band gap of 2.55 eV, of which a film 500 nm thick on a mirror, with no reflection at its front, absorbs 1.2 by direct transitions. With only the radiative loss of a perfect absorber with that gap, a film's efficiency would be 2.5%. With so indirect a gap a real film also absorbs with a phonon's help, as silicon does, and could be far more efficient.", "Spin–orbit coupling, which is left out, narrows the band gap by 0.14 eV, but hardly changes the least direct one."]}, "run_times": {"this_property": ["HSE06 single point with band energies (12 atoms, 30 k-points, bands at 5 k-points): 32 s on 16 vCPUs (Intel Xeon).", "r²SCAN+rVV10 single point with independent-particle optics (12 atoms, 48 k-points, 163 bands, k·p interpolation between the k-points): 2.8 min on 4 vCPUs (Intel Xeon).", "r²SCAN+rVV10 single point with independent-particle optics (12 atoms, 48 k-points, 1 k-point for the optics, 45 empty bands): 50 s on 4 vCPUs (Intel Xeon).", "Together these used 23 vCPU-minutes."]}}